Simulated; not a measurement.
{"series": "Core levels after adsorption of ammonia and the methylamines on bare Co(0001)", "what_changes": "the number of methyl groups", "about": "These values are gathered from the members' own records, and the series may have further members that aren't given here. A pair of members is compared in the methods that have both. The methods disagree on it if two put it in opposite orders, each by more than any stated margin, and it's otherwise too close to tell if one is within that margin. Signs are counted likewise. A percentage is null where the mean size is within the margin. Agreement between methods doesn't show that they're right.", "quantities": [{"quantity": "N 1s binding energy from the Fermi level, in eV", "methods_and_checks": ["Plane-wave PAW DFT in VASP 6.6.1, as the difference of total energies with and without a core hole, corrected on a surface for the hole's periodic images. Each functional takes the same structure, which r²SCAN+rVV10 in our DFT code relaxed, mostly from a learned potential's proposal. Each element's binding energies are tied to one measured line, so the functionals' agreement on their size shows little, and it's their changes between members that test them. The runs have a frozen core, and on our test molecules r²SCAN's 2p shifts of Al, Si, P and S were on average 6 to 7% larger than all-electron PySCF's, by up to 0.6 eV, and some metals' were off by as large a share or more. A small shift whose initial- and final-state parts nearly cancel can be off by a larger one. A member with unlike atoms of an element gives the sort that its note names. Unless the quantity names an element, that atom can be of another element from one member to the next, as the one that binds comes first. Outside metals each face has its own zero, its vacuum level, so a change of binding energy between faces includes that of their potentials, and spectra wouldn't show it as it stands. Members can differ in their site and coverage, and their own records have the known errors."], "members": [{"member": "NH3", "note": "1s of N in NH3, bonded to 3 H, and to Co of the surface", "r²SCAN": 399.94, "RPBE": 399.98, "PBEsol": 399.93}, {"member": "HNMe2", "note": "1s of N in HNMe2, bonded to H and 2 C, and to Co of the surface; its sort is unchecked against measurements", "r²SCAN": 399.82, "RPBE": 399.87, "PBEsol": 399.88}, {"member": "NMe3", "note": "1s of N in NMe3, bonded to 3 C, and to Co of the surface; its sort is unchecked against measurements", "r²SCAN": 399.93, "RPBE": 400.02, "PBEsol": 400.06}], "agreement": {"margin": 0.1, "all methods": {"on_each_member's_sign": {"agree": 3, "disagree": 0}, "on_each_pair's_order": {"agree": 1, "disagree": 0, "too_close_to_tell": 2}}, "RPBE against r²SCAN": {"on_each_member's_sign": {"agree": 3, "disagree": 0}, "on_each_pair's_order": {"agree": 2, "disagree": 0, "too_close_to_tell": 1}, "mean_difference": 0.06, "mean_absolute_difference_as_percent_of_the_mean_size": 0.0, "mean_absolute_difference_in_changes_between_members_as_percent_of_their_mean_size": null}, "PBEsol against r²SCAN": {"on_each_member's_sign": {"agree": 3, "disagree": 0}, "on_each_pair's_order": {"agree": 1, "disagree": 0, "too_close_to_tell": 2}, "mean_difference": 0.06, "mean_absolute_difference_as_percent_of_the_mean_size": 0.0, "mean_absolute_difference_in_changes_between_members_as_percent_of_their_mean_size": null}}}, {"quantity": "shift of the named atom's line from the free molecule's, in eV", "methods_and_checks": ["Plane-wave PAW DFT in VASP 6.6.1, as the difference of total energies with and without a core hole, corrected on a surface for the hole's periodic images. Each functional takes the same structure, which r²SCAN+rVV10 in our DFT code relaxed, mostly from a learned potential's proposal. Each element's binding energies are tied to one measured line, so the functionals' agreement on their size shows little, and it's their changes between members that test them. The runs have a frozen core, and on our test molecules r²SCAN's 2p shifts of Al, Si, P and S were on average 6 to 7% larger than all-electron PySCF's, by up to 0.6 eV, and some metals' were off by as large a share or more. A small shift whose initial- and final-state parts nearly cancel can be off by a larger one. A member with unlike atoms of an element gives the sort that its note names. Unless the quantity names an element, that atom can be of another element from one member to the next, as the one that binds comes first. Outside metals each face has its own zero, its vacuum level, so a change of binding energy between faces includes that of their potentials, and spectra wouldn't show it as it stands. Members can differ in their site and coverage, and their own records have the known errors."], "members": [{"member": "NH3", "note": "1s of N in NH3, bonded to 3 H, and to Co of the surface; counted from free NH3's N bonded to 3 H", "r²SCAN": -0.57, "RPBE": -0.76, "PBEsol": -0.49}, {"member": "HNMe2", "note": "1s of N in HNMe2, bonded to H and 2 C, and to Co of the surface; counted from free HNMe2's N bonded to H and 2 C; its sort is unchecked against measurements", "r²SCAN": -0.02, "RPBE": -0.18, "PBEsol": 0.02}, {"member": "NMe3", "note": "1s of N in NMe3, bonded to 3 C, and to Co of the surface; counted from free NMe3's N bonded to 3 C; its sort is unchecked against measurements", "r²SCAN": 0.2, "RPBE": 0.07, "PBEsol": 0.25}], "agreement": {"margin": 0.1, "all methods": {"on_each_member's_sign": {"agree": 1, "disagree": 0, "too_close_to_tell": 2}, "on_each_pair's_order": {"agree": 3, "disagree": 0}}, "RPBE against r²SCAN": {"on_each_member's_sign": {"agree": 1, "disagree": 0, "too_close_to_tell": 2}, "on_each_pair's_order": {"agree": 3, "disagree": 0}, "mean_difference": -0.16, "mean_absolute_difference_as_percent_of_the_mean_size": 60.8, "mean_absolute_difference_in_changes_between_members_as_percent_of_their_mean_size": 7.8}, "PBEsol against r²SCAN": {"on_each_member's_sign": {"agree": 2, "disagree": 0, "too_close_to_tell": 1}, "on_each_pair's_order": {"agree": 3, "disagree": 0}, "mean_difference": 0.0567, "mean_absolute_difference_as_percent_of_the_mean_size": 21.5, "mean_absolute_difference_in_changes_between_members_as_percent_of_their_mean_size": 5.2}}}, {"quantity": "shift from the substrate's own line, of a surface atom that the species has changed, in eV", "methods_and_checks": ["Plane-wave PAW DFT in VASP 6.6.1, as the difference of total energies with and without a core hole, corrected on a surface for the hole's periodic images. Each functional takes the same structure, which r²SCAN+rVV10 in our DFT code relaxed, mostly from a learned potential's proposal. Each element's binding energies are tied to one measured line, so the functionals' agreement on their size shows little, and it's their changes between members that test them. The runs have a frozen core, and on our test molecules r²SCAN's 2p shifts of Al, Si, P and S were on average 6 to 7% larger than all-electron PySCF's, by up to 0.6 eV, and some metals' were off by as large a share or more. A small shift whose initial- and final-state parts nearly cancel can be off by a larger one. A member with unlike atoms of an element gives the sort that its note names. Unless the quantity names an element, that atom can be of another element from one member to the next, as the one that binds comes first. Outside metals each face has its own zero, its vacuum level, so a change of binding energy between faces includes that of their potentials, and spectra wouldn't show it as it stands. Members can differ in their site and coverage, and their own records have the known errors."], "members": [{"member": "NH3", "note": "2p3/2 of surface Co bonded to 9 Co, and to N of the species; its own record has a doubt", "r²SCAN": -0.08, "RPBE": -0.1, "PBEsol": -0.1}, {"member": "HNMe2", "note": "2p3/2 of surface Co bonded to 9 Co, and to N of the species; its own record has a doubt; its sort is unchecked against measurements", "r²SCAN": -0.07, "RPBE": -0.11, "PBEsol": -0.11}, {"member": "NMe3", "note": "2p3/2 of surface Co bonded to 9 Co, and to N of the species; its own record has a doubt; its sort is unchecked against measurements", "r²SCAN": -0.1, "RPBE": -0.16, "PBEsol": -0.15}], "agreement": {"margin": 0.1, "all methods": {"on_each_member's_sign": {"agree": 0, "disagree": 0, "too_close_to_tell": 3}, "on_each_pair's_order": {"agree": 0, "disagree": 0, "too_close_to_tell": 3}}, "RPBE against r²SCAN": {"on_each_member's_sign": {"agree": 0, "disagree": 0, "too_close_to_tell": 3}, "on_each_pair's_order": {"agree": 0, "disagree": 0, "too_close_to_tell": 3}, "mean_difference": -0.04, "mean_absolute_difference_as_percent_of_the_mean_size": null, "mean_absolute_difference_in_changes_between_members_as_percent_of_their_mean_size": null}, "PBEsol against r²SCAN": {"on_each_member's_sign": {"agree": 0, "disagree": 0, "too_close_to_tell": 3}, "on_each_pair's_order": {"agree": 0, "disagree": 0, "too_close_to_tell": 3}, "mean_difference": -0.0367, "mean_absolute_difference_as_percent_of_the_mean_size": null, "mean_absolute_difference_in_changes_between_members_as_percent_of_their_mean_size": null}}}, {"quantity": "C 1s binding energy from the Fermi level, in eV", "methods_and_checks": ["Plane-wave PAW DFT in VASP 6.6.1, as the difference of total energies with and without a core hole, corrected on a surface for the hole's periodic images. Each functional takes the same structure, which r²SCAN+rVV10 in our DFT code relaxed, mostly from a learned potential's proposal. Each element's binding energies are tied to one measured line, so the functionals' agreement on their size shows little, and it's their changes between members that test them. The runs have a frozen core, and on our test molecules r²SCAN's 2p shifts of Al, Si, P and S were on average 6 to 7% larger than all-electron PySCF's, by up to 0.6 eV, and some metals' were off by as large a share or more. A small shift whose initial- and final-state parts nearly cancel can be off by a larger one. A member with unlike atoms of an element gives the sort that its note names. Unless the quantity names an element, that atom can be of another element from one member to the next, as the one that binds comes first. Outside metals each face has its own zero, its vacuum level, so a change of binding energy between faces includes that of their potentials, and spectra wouldn't show it as it stands. Members can differ in their site and coverage, and their own records have the known errors."], "members": [{"member": "HNMe2", "note": "1s of C in HNMe2, bonded to 3 H and N; its sort is unchecked against measurements", "r²SCAN": 285.67, "RPBE": 285.71, "PBEsol": 285.59}, {"member": "NMe3", "note": "1s of C in NMe3, bonded to 3 H and N; its sort is unchecked against measurements", "r²SCAN": 285.59, "RPBE": 285.61, "PBEsol": 285.5}], "agreement": {"margin": 0.1, "all methods": {"on_each_member's_sign": {"agree": 2, "disagree": 0}, "on_each_pair's_order": {"agree": 0, "disagree": 0, "too_close_to_tell": 1}}, "RPBE against r²SCAN": {"on_each_member's_sign": {"agree": 2, "disagree": 0}, "on_each_pair's_order": {"agree": 0, "disagree": 0, "too_close_to_tell": 1}, "mean_difference": 0.03, "mean_absolute_difference_as_percent_of_the_mean_size": 0.0, "mean_absolute_difference_in_changes_between_members_as_percent_of_their_mean_size": null}, "PBEsol against r²SCAN": {"on_each_member's_sign": {"agree": 2, "disagree": 0}, "on_each_pair's_order": {"agree": 0, "disagree": 0, "too_close_to_tell": 1}, "mean_difference": -0.085, "mean_absolute_difference_as_percent_of_the_mean_size": 0.0, "mean_absolute_difference_in_changes_between_members_as_percent_of_their_mean_size": null}}}]}